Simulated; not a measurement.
{"material": "amorphous SiO₂/largely crystalline HfO₂ with an oxide layer of Ge", "family": "dipole layers between amorphous silica and largely crystalline hafnia", "design": {"dopant": "Ge", "codopant": null, "share": 50}, "added_cations_1e14_per_cm2": {"Ge": 7.26}, "method": "Learned potentials made this structure. NEP89 quenched the two films, and PET-MAD relaxed them, and then, with every mass set to 25 u, melted the middle of the stack at 5000 K, held it at 3200 K for 4.5 ps, cooled it to 1400 K in 9 ps and then to 100 K, and relaxed it. r²SCAN at 500 eV (PAW, Γ point, dipole correction) then relaxed it for up to 12 steps, towards 0.12 eV/Å. Atoms tagged 0 stayed where the potentials put them, and those tagged 2 moved as one body. The undoped stacks' and crystalline oxides' values were calculated beforehand in the DFT code, with the same PAW files. A threshold shift is the vacuum step of a blank, which is the same stack with a layer of HfO₂, less this stack's.", "check_against_measurements": "This method missed its check: for six elements, differences between mean shifts were 0.32 V off, where 0.25 was allowed and predicting no change gives 0.44. That supports a large change's direction, and not its size. The other quantities are unchecked. No measured shift was compared for Ge.", "limits": "There is no silicon channel, gate metal or fixed charge, and the layer was put at the interface by hand. The potentials have no explicit long-range electrostatics. PET-MAD's energies favour large dipoles more than r²SCAN's do, so it probably exaggerates differences between layers. The slab's free faces can set its gap. The melt's height is fixed by an assumed volume for each oxide, which the added thickness mostly repeats.", "note": "This is one small glass. Its step scatters from glass to glass by 0.6 to 1.2 V, depending on the layer, so only the mean of many is a prediction. A state's shares are as the DFT code divides it among the atoms, and another division would give other shares.", "zero_of_the_shifts": "The blank only adds HfO₂ to HfO₂, which should shift nothing, yet its vacuum step lies 0.26 ± 0.05 V from that of the stack with no layer, for an unknown cause. So the zero of these shifts is unsure by about that much, and those from the blank were mostly more negative than the measured ones.", "threshold_shift_of_all_cells_V": {"mean": 0.011, "standard_error": 0.078, "cells": 122, "mean_from_the_stack_with_no_layer": 0.277}, "r2SCAN": {"vacuum_step_hafnia_less_silica_eV": -1.991, "slab_gap_eV": 3.664, "highest_filled_state_shares": {"O": 0.96, "Si": 0.0, "Hf": 0.04, "Ge": 0.0}, "lowest_empty_state_shares": {"O": 0.57, "Si": 0.01, "Hf": 0.08, "Ge": 0.34}, "threshold_shift_V": 0.372, "largest_force_left_eV_per_angstrom": 0.114, "dopants": {"Ge": {"effective_coordination_number": 4.29, "oxygen_bond_angstrom": 1.792, "share_of_its_oxygens_on_Si": 0.22, "share_of_its_oxygens_on_Hf": 0.74}}, "Si_O_Si_bridges": 44, "oxygens_on_one_Si": 8, "O_O_bonds": 0}, "structure_from_the_learned_potentials": {"cell_angstrom": [10.5, 10.5, 30.0], "elements": "O O O O O O Si Si O Si Si O Si Si O O O Si O O O O O Si O Si O O O O O O Si O O Si Si Si O Si O O O O Si O O O Si O O Si Si Si O Si O O O Si O Si O O O Si O O O Si O O O Hf O Hf O O Hf O O O O O Hf Hf O O O O O O Hf O Hf O O O O Hf O O O O O O Hf Hf Hf Hf O O Hf O O O Hf Hf O O O Hf O O O Hf Hf Hf O Hf O O O Hf Hf O O Hf O O O O O Hf O O O O O O Ge O O O O O Ge O Ge Ge O Ge Ge Ge O Ge O O", "tags": "010010110101110000001111100001100101110110010101000011100010001111111111211221122212122212112112111122211112121122222122212122222121121112112111111111111111111111111111", "positions_angstrom": [[6.141, 8.973, 7.786], [10.199, 4.798, 11.907], [9.391, 1.949, 9.546], [10.166, 5.298, 6.74], [0.949, 7.832, 10.406], [6.963, 2.756, 8.898], [8.334, 3.219, 9.682], [0.881, 9.864, 13.885], [1.742, 6.793, 5.968], [4.329, 8.514, 10.813], [8.683, 5.002, 7.346], [8.806, 0.3, 11.577], [8.743, 4.378, 12.471], [4.257, 9.465, 17.767], [5.403, 3.307, 6.941], [3.148, 7.397, 8.145], [1.824, 9.548, 8.469], [3.17, 6.574, 6.74], [3.683, 3.306, 8.918], [4.172, 9.455, 9.535], [5.7, 9.123, 11.406], [9.775, 10.181, 13.817], [7.957, 5.686, 13.088], [3.516, 3.274, 10.582], [4.284, 6.934, 10.539], [0.199, 6.823, 6.49], [8.494, 9.266, 7.062], [4.538, 7.1, 6.012], [6.724, 8.22, 5.491], [3.589, 1.805, 11.378], [1.495, 3.918, 13.5], [7.877, 6.436, 7.125], [0.592, 8.653, 9.056], [2.055, 3.919, 10.913], [10.077, 9.801, 9.539], [9.03, 0.408, 9.999], [1.684, 7.766, 11.855], [5.774, 9.387, 13.007], [7.638, 0.006, 9.3], [7.235, 7.03, 12.479], [3.191, 0.246, 17.745], [3.407, 5.007, 6.992], [8.854, 4.558, 8.919], [1.906, 6.213, 12.2], [5.357, 8.448, 6.429], [8.79, 3.29, 13.706], [4.016, 9.436, 6.771], [3.651, 2.176, 13.951], [8.147, 7.855, 6.28], [7.968, 3.675, 6.661], [6.979, 1.038, 6.953], [7.304, 10.127, 7.774], [3.386, 1.028, 12.863], [5.291, 5.691, 10.421], [7.109, 10.18, 13.486], [4.506, 4.257, 7.907], [0.11, 7.644, 7.892], [5.345, 5.358, 8.821], [8.378, 8.219, 12.317], [3.329, 9.028, 8.219], [9.567, 7.525, 5.512], [6.842, 2.643, 7.288], [8.014, 3.617, 11.224], [7.445, 8.953, 18.184], [3.041, 8.66, 11.775], [8.559, 9.794, 12.819], [4.685, 4.332, 11.116], [1.255, 9.771, 15.463], [6.641, 6.327, 11.097], [1.312, 4.713, 12.128], [0.92, 8.436, 13.104], [1.874, 0.414, 13.085], [10.341, 3.621, 24.508], [5.285, 7.976, 20.714], [0.006, 5.275, 20.77], [10.34, 10.312, 22.982], [5.09, 9.193, 22.695], [6.873, 5.174, 20.912], [5.195, 4.292, 20.057], [5.089, 6.471, 22.496], [5.09, 3.942, 22.686], [6.838, 3.622, 24.505], [3.352, 8.032, 21.118], [8.59, 9.197, 22.689], [5.267, 0.93, 20.345], [6.84, 5.06, 22.976], [10.342, 6.428, 24.447], [10.338, 1.178, 24.459], [6.554, 2.535, 20.555], [1.589, 9.192, 22.69], [4.93, 9.362, 19.241], [1.54, 9.391, 19.509], [1.589, 7.719, 24.079], [8.789, 6.381, 18.084], [1.447, 0.864, 20.157], [8.591, 3.947, 22.693], [3.318, 0.353, 20.893], [8.351, 1.06, 19.198], [8.045, 8.592, 15.799], [5.064, 4.533, 16.453], [5.098, 1.221, 22.498], [8.59, 6.474, 22.493], [3.337, 8.868, 24.509], [6.779, 10.142, 20.922], [9.876, 7.84, 20.44], [2.051, 2.54, 18.521], [7.339, 2.408, 17.921], [1.59, 2.473, 24.084], [8.818, 2.377, 20.574], [5.089, 7.721, 24.082], [3.614, 4.741, 15.088], [10.169, 0.09, 20.879], [10.342, 5.058, 22.976], [3.34, 6.425, 24.451], [1.594, 6.469, 22.493], [10.338, 8.869, 24.506], [3.34, 10.306, 22.981], [8.615, 6.085, 20.262], [6.839, 6.428, 24.45], [6.84, 8.87, 24.508], [8.591, 1.226, 22.498], [1.478, 7.693, 20.634], [1.592, 3.94, 22.689], [5.966, 3.943, 18.267], [3.341, 3.619, 24.506], [3.341, 5.058, 22.976], [8.589, 7.724, 24.078], [5.091, 2.474, 24.08], [3.342, 1.177, 24.45], [8.576, 9.42, 19.96], [1.586, 1.219, 22.501], [0.527, 0.845, 17.952], [5.564, 1.243, 18.314], [6.84, 10.312, 22.983], [1.212, 9.48, 17.424], [1.944, 6.463, 19.128], [9.819, 9.216, 18.172], [8.59, 2.474, 24.085], [3.278, 4.762, 20.898], [0.393, 2.671, 20.374], [6.844, 1.179, 24.458], [4.901, 6.45, 19.521], [7.43, 0.936, 16.475], [1.691, 4.353, 19.711], [4.492, 10.356, 13.272], [9.351, 2.683, 16.733], [0.141, 7.385, 16.715], [0.592, 4.423, 17.82], [7.037, 3.732, 16.036], [1.423, 2.57, 15.717], [3.83, 1.986, 18.02], [9.524, 5.198, 15.555], [7.364, 7.711, 20.386], [4.143, 2.699, 16.515], [3.456, 4.719, 18.227], [3.129, 8.254, 17.613], [6.986, 9.807, 16.642], [4.87, 6.435, 16.897], [2.641, 3.37, 14.707], [8.665, 3.671, 15.386], [4.045, 2.549, 19.754], [8.882, 8.054, 17.253], [3.647, 6.504, 18.194], [10.192, 5.711, 17.062], [5.267, 9.481, 16.51], [0.628, 2.489, 17.238], [6.065, 7.768, 13.424], [8.538, 3.8, 19.261]]}, "structure_after_r2SCAN": {"cell_angstrom": [10.5, 10.5, 30.0], "elements": "O O O O O O Si Si O Si Si O Si Si O O O Si O O O O O Si O Si O O O O O O Si O O Si Si Si O Si O O O O Si O O O Si O O Si Si Si O Si O O O Si O Si O O O Si O O O Si O O O Hf O Hf O O Hf O O O O O Hf Hf O O O O O O Hf O Hf O O O O Hf O O O O O O Hf Hf Hf Hf O O Hf O O O Hf Hf O O O Hf O O O Hf Hf Hf O Hf O O O Hf Hf O O Hf O O O O O Hf O O O O O O Ge O O O O O Ge O Ge Ge O Ge Ge Ge O Ge O O", "tags": "010010110101110000001111100001100101110110010101000011100010001111111111211221122212122212112112111122211112121122222122212122222121121112112111111111111111111111111111", "positions_angstrom": [[6.141, 8.973, 7.786], [10.299, 4.819, 11.836], [9.391, 1.949, 9.546], [10.166, 5.298, 6.74], [0.993, 7.87, 10.419], [6.963, 2.756, 8.898], [8.341, 3.215, 9.677], [0.993, 9.923, 13.842], [1.742, 6.793, 5.968], [4.396, 8.533, 10.809], [8.683, 5.002, 7.346], [8.818, 0.334, 11.567], [8.851, 4.413, 12.418], [4.529, 9.753, 17.72], [5.403, 3.307, 6.941], [3.148, 7.397, 8.145], [1.824, 9.548, 8.469], [3.17, 6.574, 6.74], [3.683, 3.306, 8.918], [4.172, 9.455, 9.535], [5.763, 9.166, 11.387], [9.887, 10.215, 13.756], [8.068, 5.72, 13.043], [3.594, 3.269, 10.579], [4.362, 6.956, 10.538], [0.199, 6.823, 6.49], [8.494, 9.266, 7.062], [4.538, 7.1, 6.012], [6.724, 8.22, 5.491], [3.711, 1.798, 11.344], [1.595, 4.031, 13.527], [7.877, 6.436, 7.125], [0.592, 8.653, 9.056], [2.14, 3.892, 10.949], [10.077, 9.801, 9.539], [9.033, 0.411, 9.989], [1.763, 7.795, 11.851], [5.858, 9.401, 12.993], [7.638, 0.006, 9.3], [7.325, 7.051, 12.431], [3.467, 0.534, 17.697], [3.407, 5.007, 6.992], [8.854, 4.558, 8.919], [2.002, 6.24, 12.152], [5.357, 8.448, 6.429], [8.99, 3.38, 13.688], [4.016, 9.436, 6.771], [3.776, 2.23, 13.892], [8.147, 7.855, 6.28], [7.968, 3.675, 6.661], [6.979, 1.038, 6.953], [7.304, 10.127, 7.774], [3.499, 1.054, 12.834], [5.348, 5.699, 10.416], [7.198, 10.175, 13.494], [4.506, 4.257, 7.907], [0.11, 7.644, 7.892], [5.345, 5.358, 8.821], [8.458, 8.247, 12.274], [3.329, 9.028, 8.219], [9.567, 7.525, 5.512], [6.842, 2.643, 7.288], [8.068, 3.624, 11.227], [7.73, 9.272, 18.121], [3.126, 8.673, 11.788], [8.643, 9.814, 12.802], [4.753, 4.338, 11.111], [1.396, 9.936, 15.416], [6.712, 6.333, 11.069], [1.401, 4.748, 12.11], [1.036, 8.46, 13.128], [1.978, 0.459, 13.026], [10.626, 3.966, 24.451], [5.539, 8.246, 20.642], [0.297, 5.616, 20.706], [10.625, 10.656, 22.925], [5.375, 9.538, 22.638], [7.139, 5.519, 20.851], [5.483, 4.595, 19.981], [5.374, 6.816, 22.439], [5.376, 4.286, 22.629], [7.123, 3.967, 24.448], [3.622, 8.344, 21.086], [8.875, 9.542, 22.633], [5.546, 1.244, 20.296], [7.125, 5.405, 22.919], [10.627, 6.772, 24.391], [10.623, 1.523, 24.402], [6.818, 2.868, 20.49], [1.874, 9.536, 22.634], [5.202, 9.65, 19.192], [1.822, 9.683, 19.474], [1.874, 8.064, 24.022], [9.04, 6.668, 18.043], [1.725, 1.161, 20.088], [8.876, 4.291, 22.636], [3.6, 0.673, 20.835], [8.626, 1.379, 19.136], [8.29, 8.841, 15.744], [5.31, 4.769, 16.32], [5.383, 1.565, 22.441], [8.875, 6.819, 22.436], [3.622, 9.212, 24.453], [7.078, 10.5, 20.87], [10.151, 8.175, 20.407], [2.325, 2.817, 18.48], [7.58, 2.689, 17.859], [1.875, 2.817, 24.027], [9.108, 2.694, 20.504], [5.374, 8.066, 24.025], [3.885, 4.859, 14.915], [10.439, 0.428, 20.822], [10.627, 5.403, 22.919], [3.626, 6.77, 24.394], [1.879, 6.814, 22.436], [10.623, 9.214, 24.45], [3.625, 10.651, 22.924], [8.893, 6.42, 20.214], [7.124, 6.773, 24.394], [7.125, 9.215, 24.451], [8.876, 1.571, 22.442], [1.755, 7.983, 20.565], [1.877, 4.284, 22.632], [6.207, 4.242, 18.178], [3.626, 3.964, 24.45], [3.626, 5.402, 22.92], [8.874, 8.069, 24.021], [5.376, 2.819, 24.024], [3.628, 1.522, 24.394], [8.851, 9.741, 19.898], [1.871, 1.564, 22.444], [0.805, 1.113, 17.94], [5.836, 1.528, 18.268], [7.125, 10.657, 22.926], [1.478, 9.754, 17.376], [2.208, 6.771, 19.047], [10.111, 9.473, 18.12], [8.875, 2.818, 24.028], [3.562, 5.088, 20.844], [0.678, 2.99, 20.314], [7.129, 1.524, 24.402], [5.152, 6.758, 19.409], [7.675, 1.22, 16.401], [1.986, 4.648, 19.64], [4.587, 10.378, 13.282], [9.622, 2.925, 16.69], [0.378, 7.622, 16.642], [0.843, 4.685, 17.763], [7.298, 3.981, 15.98], [1.74, 2.716, 15.736], [4.091, 2.269, 17.971], [9.745, 5.421, 15.501], [7.639, 8.048, 20.328], [4.434, 2.941, 16.456], [3.672, 4.989, 18.171], [3.396, 8.551, 17.554], [7.254, 10.084, 16.565], [5.041, 6.666, 16.752], [2.856, 3.504, 14.619], [8.921, 3.88, 15.334], [4.325, 2.863, 19.695], [9.149, 8.33, 17.196], [3.889, 6.773, 18.091], [10.416, 5.962, 17.0], [5.536, 9.742, 16.463], [0.888, 2.759, 17.219], [6.156, 7.779, 13.38], [8.803, 4.099, 19.199]]}, "run_times": ["melt and quench of 2 cells with the learned potential PET-MAD, 64 runs (168 atoms): 2,081 to 5,471 s each on 4 vCPUs (AMD EPYC, Intel Xeon).", "r²SCAN relaxation, 127 runs (168 atoms): 105 to 749 s each on 16 vCPUs (AMD EPYC, Intel Xeon).", "HSE06 single point, 4 runs (168 atoms): 431 to 1,491 s each on 16 vCPUs (AMD EPYC, Intel Xeon)."]}